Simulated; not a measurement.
{"formula": "NaTl5Cl6", "space_group": "C2/m", "property": "refractive index and optical absorption", "method": {"name": "r²SCAN+rVV10 by independent particles, moved to HSE06's gap, without excitons, local fields, phonons or spin–orbit coupling", "program": "dft", "known_error": "In our tests on 54 crystals with direct gaps over 1.2 eV, it missed the refractive index measured below the gap by 3% on average, while Abbe numbers were about a quarter too high, and absorption near the edge was often only half the measured."}, "notes": ["If p, d or f levels of Tl form a band edge, spin–orbit coupling mixes them, which can shrink the spread between polarisations.", "The onsets share the error of HSE06's gap. In our tests on ten halides of Tl or Pb, HSE06 without spin–orbit coupling missed the measured gap by 0.3 eV on average, either way.", "In our tests on five halides of Tl or Pb, HSE06's gap with the coupling was 0.4 to 1.0 eV narrower than the measured one.", "Coordinates of k are in the reciprocal axes of the conventional cell.", "The remaining notes are on the crystal's structure and ground state.", "Without spin–orbit coupling, the gap in r²SCAN+rVV10 of a halide of Tl or Pb is typically about 10% too narrow.", "With spin–orbit coupling a gap in r²SCAN+rVV10 is usually too narrow, so it needn't be nearer the real one than the gap without."], "caution": "Some of these results are doubtful; see the notes after them.", "structure": {"cell": {"a": 7.773, "b": 12.93, "c": 7.562, "beta": 108.54}, "sites": [["Na", "2a", 0, 0, 0], ["Tl", "2d", 0, 0.5, 0.5], ["Tl", "4g", 0, 0.3379, 0], ["Tl", "4h", 0, 0.177, 0.5], ["Cl", "4i", 0.2163, 0, 0.7409], ["Cl", "8j", 0.2219, 0.1514, 0.223]], "relaxed_in": "r²SCAN+rVV10", "starting_structure": "a calculated one from the Alexandria database"}, "values": {"refractive_index_at_long_wavelengths": 2.05, "electronic_permittivity": 4.2, "refractive_index_at_589_nm": 2.14, "refractive_index_at_589_nm_by_polarisation": {"nearly perpendicular to the ab plane": 2.13, "along b": 2.14, "at 4° from a": 2.14}, "birefringence_at_long_wavelengths": 0.012, "birefringence_at_589_nm": 0.013, "abbe_number": 16, "onset_of_direct_absorption_at_1_per_μm_eV": 3.39, "onset_above_band_gap_eV": 0.07, "onset_of_direct_absorption_at_10_per_μm_eV": 4.08, "direct_absorption_at_589_nm_per_μm": 0, "efficiency_of_an_ideal_solar_cell_0.5_μm_thick_by_direct_absorption_percent": 1.7}, "ground_state": {"method": "r²SCAN+rVV10", "program": "dft", "energy_above_hull_meV_per_atom": 39, "magnetic_order": "none"}, "notes_on_the_results": {"notes": ["Every transition is moved up by 0.50 eV, which makes the least direct gap 3.35 eV, as in HSE06. The band gap in HSE06 is 3.32 eV, and without phonons nothing is absorbed between the two.", "The transition across r²SCAN+rVV10's least direct gap, at the zone-boundary point k = (0.5, 0.5, −0.5), is allowed: its Kane energy 2|p|²/m is 1.66 eV, as a mean over polarisations.", "Some polarisation reaches 1 per μm at 3.36 eV, and at 3.55 eV all of them do, a spread of 0.19 eV. The first polarisation lies along b and the last nearly perpendicular to the bc plane, 90° apart.", "Up to 10 eV, the mean ε₂, smoothed by 0.1 eV, has a peak of 7.1 at 6.3 eV.", "Spin–orbit coupling, which is left out, narrows the least direct gap by 0.21 eV, and may move the onsets by as much."]}, "run_times": {"this_property": ["HSE06 single point with band energies (12 atoms, 3×3×3 k-mesh, bands at 3 k-points): 32 s on 16 vCPUs (Intel Xeon).", "r²SCAN+rVV10 single point with independent-particle optics (12 atoms, 60 k-points, 122 bands, k·p interpolation between the k-points): 95 s on 4 vCPUs (Intel Xeon).", "r²SCAN+rVV10 single point with independent-particle optics (12 atoms, 60 k-points, 1 k-point for the optics, 27 empty bands): 49 s on 4 vCPUs (Intel Xeon).", "Together these used 18 vCPU-minutes."]}}